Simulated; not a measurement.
{"formula": "AgAlS2", "space_group": "P3m1", "property": "shifts of the vibrations at Γ with pressure", "method": {"name": "harmonic modes at Γ, from force constants by perturbation theory in r²SCAN, in cells with 2% less and more volume, with the shape and atoms relaxed", "program": "The DFT code, with our own scripts for the modes and their slopes", "known_error": "In our tests on 14 insulators without moments, half of 62 measured slopes, all under 10 cm⁻¹ per GPa, were met within 0.4, and nine in ten within 1.1."}, "notes": ["A Grüneisen parameter is −d ln ν/d ln V, and a slope is that times the frequency over the bulk modulus, both at zero pressure and 0 K.", "Under 50 cm⁻¹ neither a Grüneisen parameter nor a slope counts as a value, since a small error in the forces can change them much.", "In our tests, two codes' Grüneisen parameters differed by up to 0.15 for lines above 170 cm⁻¹, and mostly by up to 0.4 for those from 90 to 150, and none under 90 was compared. For a line near 90 cm⁻¹ that pressure softens fast, they were −5.9 and −4.4.", "Polar modes are taken at their transverse frequencies.", "Wavevectors q are in the reciprocal axes of the conventional cell.", "The remaining notes are on the crystal's structure and ground state.", "The measured crystal that matches it was made under high pressure, and may be only metastable at normal pressure.", "A real form can lie above another if it is made at high pressure or temperature. DFT can also misrank two forms, as r²SCAN puts rutile above anatase, and hcp Co above bcc.", "r²SCAN puts Cu's and Ag's filled d levels too high, so such a compound's gap is typically 0.6 to 1.1 eV too narrow, and can close."], "caution": "Some of these results are doubtful; see the notes after them.", "values": {"highest_mode_slope_cm-1_per_GPa": 6.1, "highest_mode_gruneisen_parameter": 1.16, "least_gruneisen_parameter_of_modes_from_50_cm-1": 1.16, "modes": [{"frequency_cm-1": 34, "symmetry": "E", "allowed_in": "Raman and infrared", "gruneisen_parameter": null, "slope_cm-1_per_GPa": null, "kinetic_energy_and_motion": "Ag 46%, S 41%"}, {"frequency_cm-1": 177, "symmetry": "E", "allowed_in": "Raman and infrared", "gruneisen_parameter": 2.2, "slope_cm-1_per_GPa": 4.6, "kinetic_energy_and_motion": "S 90%"}, {"frequency_cm-1": 199, "symmetry": "A1", "allowed_in": "Raman and infrared", "gruneisen_parameter": 2.33, "slope_cm-1_per_GPa": 5.5, "kinetic_energy_and_motion": "Ag 45%, S 41%; stretches Ag–S"}, {"frequency_cm-1": 318, "symmetry": "E", "allowed_in": "Raman and infrared", "gruneisen_parameter": 1.69, "slope_cm-1_per_GPa": 6.4, "kinetic_energy_and_motion": "Al 63%, S 37%; stretches Al–S"}, {"frequency_cm-1": 350, "symmetry": "A1", "allowed_in": "Raman and infrared", "gruneisen_parameter": 1.22, "slope_cm-1_per_GPa": 5.1, "kinetic_energy_and_motion": "S 85%; stretches Ag–S and Al–S"}, {"frequency_cm-1": 445, "symmetry": "A1", "allowed_in": "Raman and infrared", "gruneisen_parameter": 1.16, "slope_cm-1_per_GPa": 6.1, "kinetic_energy_and_motion": "Al 59%, S 41%; stretches Al–S"}], "bulk_modulus_GPa": 84, "percent_change_of_axes_for_1_percent_of_volume": {"a": 0.38, "c": 0.24}}, "structure": {"cell": {"a": 3.517, "c": 6.852}, "sites": [["Ag", "1a", 0, 0, 0], ["Al", "1b", "1/3", "2/3", 0.4652], ["S", "1a", 0, 0, 0.6462], ["S", "1c", "2/3", "1/3", 0.2614]], "relaxed_in": "r²SCAN", "starting_structure": "a measured one from the Crystallography Open Database"}, "ground_state": {"method": "r²SCAN", "program": "dft", "energy_above_hull_meV_per_atom": 74, "magnetic_order": "none"}, "notes_on_the_results": {"notes": ["Its harmonic spectrum, by frozen waves, leaves it unsettled whether any mode is imaginary. The lowest came out at 7i cm⁻¹ at q = (2/5, 1/5, 2/5).", "The remaining notes are on the crystal's structure and ground state.", "The crystal lies 74 meV per atom above another structure of this formula, a measured one (COD 1509153) in space group I-42d."]}, "run_times": {"this_property": ["r²SCAN relaxation in a fixed cell, 5 runs (4 atoms, 576 k-points): from 7 s (1 step) to 17 s (4 steps) on 4 vCPUs (AMD EPYC), summing to 54 s.", "r²SCAN DFPT Γ-point phonons with their ground state, 3 runs (4 atoms, 243 k-points): 14 to 15 s each on 4 vCPUs (AMD EPYC), summing to 44 s.", "Together these used 6.5 vCPU-minutes."]}}